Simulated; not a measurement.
{"material": "amorphous SiO₂/largely crystalline HfO₂ with an oxide layer of 75% Na and 25% Ta", "family": "dipole layers between amorphous silica and largely crystalline hafnia", "design": {"dopant": "Na", "codopant": "Ta", "share": 25}, "added_cations_1e14_per_cm2": {"Na": 5.44, "Ta": 1.81}, "method": "Learned potentials made this structure. NEP89 quenched the two films, and PET-MAD relaxed them, and then, with every mass set to 25 u, melted the middle of the stack at 5000 K, held it at 3200 K for 4.5 ps, cooled it to 1400 K in 9 ps and then to 100 K, and relaxed it. r²SCAN at 500 eV (PAW, Γ point, dipole correction) then relaxed it for up to 12 steps, towards 0.12 eV/Å. Atoms tagged 0 stayed where the potentials put them, and those tagged 2 moved as one body. The undoped stacks' and crystalline oxides' values were calculated beforehand in the DFT code, with the same PAW files. A threshold shift is the vacuum step of a blank, which is the same stack with a layer of HfO₂, less this stack's.", "check_against_measurements": "This method missed its check: for six elements, differences between mean shifts were 0.32 V off, where 0.25 was allowed and predicting no change gives 0.44. That supports a large change's direction, and not its size. The other quantities are unchecked. No measured shift was compared for Na.", "limits": "There is no silicon channel, gate metal or fixed charge, and the layer was put at the interface by hand. The potentials have no explicit long-range electrostatics. PET-MAD's energies favour large dipoles more than r²SCAN's do, so it probably exaggerates differences between layers. The slab's free faces can set its gap. The melt's height is fixed by an assumed volume for each oxide, which the added thickness mostly repeats.", "note": "This is one small glass. Its step scatters from glass to glass by 0.6 to 1.2 V, depending on the layer, so only the mean of many is a prediction. A state's shares are as the DFT code divides it among the atoms, and another division would give other shares.", "zero_of_the_shifts": "The blank only adds HfO₂ to HfO₂, which should shift nothing, yet its vacuum step lies 0.26 ± 0.05 V from that of the stack with no layer, for an unknown cause. So the zero of these shifts is unsure by about that much, and those from the blank were mostly more negative than the measured ones.", "threshold_shift_of_all_cells_V": {"mean": -1.334, "standard_error": 0.088, "cells": 127, "mean_from_the_stack_with_no_layer": -1.066}, "r2SCAN": {"vacuum_step_hafnia_less_silica_eV": -0.57, "slab_gap_eV": 4.278, "highest_filled_state_shares": {"Si": 0.0, "O": 0.95, "Hf": 0.05, "Na": 0.0, "Ta": 0.0}, "lowest_empty_state_shares": {"Si": 0.01, "O": 0.34, "Hf": 0.08, "Na": 0.01, "Ta": 0.56}, "threshold_shift_V": -0.938, "largest_force_left_eV_per_angstrom": 0.159, "dopants": {"Na": {"effective_coordination_number": 3.82, "oxygen_bond_angstrom": 2.356, "share_of_its_oxygens_on_Si": 0.45, "share_of_its_oxygens_on_Hf": 0.5}, "Ta": {"effective_coordination_number": 4.59, "oxygen_bond_angstrom": 1.915, "share_of_its_oxygens_on_Si": 0.44, "share_of_its_oxygens_on_Hf": 0.33}}, "Si_O_Si_bridges": 43, "oxygens_on_one_Si": 10, "O_O_bonds": 0}, "structure_from_the_learned_potentials": {"cell_angstrom": [10.5, 10.5, 29.0], "elements": "Si O O O O O O Si O Si O O Si O Si Si O O O O O O O Si O Si Si Si O Si O O Si O Si O O O Si Si O O O O O O Si Si O O O O O O Si Si O O O O O Si Si O O O O Si O Si O Si O Hf Hf O Hf Hf Hf O O Hf Hf O O Hf Hf O Hf O O O O O O O Hf O Hf Hf O O O Hf O O O O O O Hf O O Hf O O O Hf O O O Hf O O O Hf O Hf O O O O O O O Hf Hf O Hf Hf O O O O O O Na Na Na O Na O Ta O Na O Ta O O Na", "tags": "0001010101010001011001101010100111000001011010011110001100101100101111101222212122212212112121222111122122112211111112222221122111212121122121111111111111111111", "positions_angstrom": [[4.192, 7.309, 6.504], [10.113, 2.678, 7.18], [5.676, 0.878, 5.382], [8.963, 3.794, 12.236], [7.445, 2.252, 6.887], [9.394, 10.422, 11.276], [2.158, 2.069, 6.658], [6.423, 8.705, 11.654], [2.629, 6.923, 6.276], [2.443, 3.372, 12.228], [1.363, 6.406, 8.604], [2.18, 7.078, 10.876], [7.486, 5.762, 8.838], [6.693, 7.176, 8.725], [5.198, 10.013, 6.201], [9.295, 0.265, 9.709], [8.448, 8.192, 6.637], [7.54, 5.12, 10.332], [9.975, 8.236, 12.578], [10.499, 6.681, 6.237], [5.989, 3.708, 5.514], [6.26, 4.223, 12.554], [0.465, 8.725, 10.118], [3.377, 1.341, 7.454], [1.121, 1.253, 15.671], [1.363, 6.176, 6.976], [10.073, 1.373, 15.43], [5.959, 2.256, 6.264], [3.909, 6.798, 12.649], [1.162, 3.162, 7.34], [6.44, 9.789, 7.222], [8.2, 6.125, 12.662], [0.844, 7.131, 9.985], [0.382, 0.846, 9.477], [8.837, 1.728, 7.484], [5.156, 6.067, 6.144], [8.263, 9.516, 9.04], [6.666, 4.734, 7.884], [5.213, 7.354, 9.342], [10.029, 3.747, 13.482], [4.788, 8.552, 5.598], [2.879, 4.628, 11.33], [4.605, 6.107, 10.161], [4.737, 2.256, 7.364], [6.082, 10.244, 12.197], [1.644, 3.34, 8.895], [6.424, 5.077, 6.29], [5.726, 9.642, 13.718], [9.282, 10.49, 15.082], [3.687, 3.038, 13.197], [1.088, 3.76, 13.031], [8.926, 6.031, 8.155], [8.643, 1.626, 9.092], [3.774, 10.405, 6.87], [3.416, 6.132, 11.285], [9.017, 7.205, 11.779], [4.245, 7.67, 8.101], [7.83, 5.786, 5.789], [7.807, 8.096, 11.13], [1.404, 4.589, 6.653], [2.133, 7.487, 14.989], [0.184, 9.434, 11.638], [8.938, 6.659, 6.644], [8.978, 0.225, 6.872], [9.659, 2.394, 14.238], [2.813, 1.052, 8.951], [10.014, 6.456, 10.696], [1.626, 1.869, 9.696], [2.073, 2.134, 11.224], [7.663, 4.739, 11.932], [5.305, 8.545, 10.47], [8.029, 9.513, 7.43], [9.203, 9.697, 17.723], [9.681, 1.34, 23.192], [4.433, 9.173, 22.091], [0.934, 7.734, 23.615], [6.182, 1.338, 23.192], [4.658, 2.744, 17.618], [9.681, 6.589, 23.19], [2.796, 9.03, 18.0], [2.683, 8.057, 21.798], [7.931, 9.176, 22.094], [2.682, 6.586, 23.188], [6.442, 9.605, 17.781], [0.929, 5.294, 23.557], [0.932, 3.923, 22.089], [7.745, 2.885, 18.146], [7.927, 5.296, 23.564], [2.556, 10.475, 19.355], [0.876, 9.278, 19.987], [7.933, 2.488, 23.618], [0.902, 1.161, 19.129], [6.182, 2.809, 21.802], [6.462, 10.317, 14.919], [7.933, 7.738, 23.618], [4.431, 7.735, 23.616], [7.93, 3.926, 22.092], [3.042, 4.002, 17.645], [7.741, 0.197, 16.379], [6.35, 0.242, 19.555], [9.334, 7.07, 19.236], [2.682, 2.806, 21.797], [4.43, 2.485, 23.616], [4.598, 8.214, 18.078], [7.927, 0.047, 23.566], [9.67, 0.087, 21.607], [4.159, 5.471, 14.792], [6.185, 8.115, 13.207], [0.934, 2.485, 23.616], [2.677, 0.082, 21.606], [2.596, 5.056, 19.264], [1.03, 5.866, 18.269], [4.385, 4.122, 19.982], [8.028, 8.085, 18.238], [3.489, 1.242, 18.106], [7.883, 4.302, 19.866], [5.861, 2.09, 19.184], [0.932, 9.173, 22.09], [9.681, 8.061, 21.803], [6.177, 0.086, 21.606], [0.929, 0.044, 23.559], [4.432, 3.924, 22.089], [2.678, 5.332, 21.605], [9.044, 4.473, 17.538], [4.004, 6.509, 18.978], [6.182, 6.586, 23.191], [6.176, 5.335, 21.604], [5.931, 5.331, 19.49], [9.152, 1.842, 16.775], [6.633, 1.778, 16.877], [4.432, 0.044, 23.562], [6.18, 4.299, 17.813], [6.183, 8.06, 21.803], [8.245, 1.389, 19.39], [9.67, 5.336, 21.605], [8.412, 5.362, 15.828], [9.82, 0.088, 19.489], [9.682, 2.811, 21.803], [2.682, 1.337, 23.189], [9.86, 5.216, 19.347], [4.432, 5.293, 23.561], [4.745, 7.749, 16.147], [6.363, 7.171, 18.855], [0.913, 4.055, 20.011], [6.826, 4.518, 15.088], [8.248, 7.193, 16.435], [3.384, 10.115, 11.399], [0.801, 8.027, 18.011], [1.885, 5.339, 15.962], [7.924, 9.381, 20.008], [0.623, 9.198, 14.479], [4.682, 2.782, 15.561], [3.836, 7.474, 14.492], [9.901, 4.961, 14.585], [3.159, 1.05, 14.871], [4.125, 9.435, 13.973], [5.151, 4.025, 14.248], [4.578, 9.597, 19.85], [1.414, 9.995, 12.403], [1.372, 2.461, 17.511]]}, "structure_after_r2SCAN": {"cell_angstrom": [10.5, 10.5, 29.0], "elements": "Si O O O O O O Si O Si O O Si O Si Si O O O O O O O Si O Si Si Si O Si O O Si O Si O O O Si Si O O O O O O Si Si O O O O O O Si Si O O O O O Si Si O O O O Si O Si O Si O Hf Hf O Hf Hf Hf O O Hf Hf O O Hf Hf O Hf O O O O O O O Hf O Hf Hf O O O Hf O O O O O O Hf O O Hf O O O Hf O O O Hf O O O Hf O Hf O O O O O O O Hf Hf O Hf Hf O O O O O O Na Na Na O Na O Ta O Na O Ta O O Na", "tags": "0001010101010001011001101010100111000001011010011110001100101100101111101222212122212212112121222111122122112211111112222221122111212121122121111111111111111111", "positions_angstrom": [[4.192, 7.309, 6.504], [10.113, 2.678, 7.18], [5.676, 0.878, 5.382], [9.105, 3.591, 12.147], [7.445, 2.252, 6.887], [9.443, 10.387, 11.265], [2.158, 2.069, 6.658], [6.502, 8.549, 11.641], [2.629, 6.923, 6.276], [2.509, 3.284, 12.215], [1.363, 6.406, 8.604], [2.261, 7.046, 10.86], [7.486, 5.762, 8.838], [6.693, 7.176, 8.725], [5.198, 10.013, 6.201], [9.301, 0.258, 9.706], [8.448, 8.192, 6.637], [7.626, 5.044, 10.283], [10.005, 8.146, 12.544], [10.499, 6.681, 6.237], [5.989, 3.708, 5.514], [6.42, 3.951, 12.396], [0.505, 8.675, 10.112], [3.377, 1.341, 7.454], [1.676, 1.2, 15.316], [1.363, 6.176, 6.976], [10.618, 1.075, 15.197], [5.959, 2.256, 6.264], [3.883, 6.679, 12.722], [1.162, 3.162, 7.34], [6.44, 9.789, 7.222], [8.324, 5.942, 12.602], [0.897, 7.09, 10.001], [0.382, 0.815, 9.417], [8.837, 1.728, 7.484], [5.156, 6.067, 6.144], [8.263, 9.516, 9.04], [6.666, 4.734, 7.884], [5.213, 7.354, 9.342], [10.13, 3.492, 13.434], [4.788, 8.552, 5.598], [2.953, 4.546, 11.312], [4.655, 6.108, 10.193], [4.737, 2.256, 7.364], [6.281, 10.005, 12.388], [1.644, 3.34, 8.895], [6.424, 5.077, 6.29], [6.038, 9.209, 13.847], [9.945, 10.11, 14.904], [3.783, 2.821, 13.076], [1.205, 3.744, 13.064], [8.926, 6.031, 8.155], [8.643, 1.626, 9.092], [3.774, 10.405, 6.87], [3.46, 6.059, 11.318], [9.077, 7.076, 11.753], [4.245, 7.67, 8.101], [7.83, 5.786, 5.789], [7.878, 7.957, 11.06], [1.404, 4.589, 6.653], [2.494, 7.135, 15.31], [0.198, 9.37, 11.641], [8.938, 6.659, 6.644], [8.978, 0.225, 6.872], [9.938, 2.026, 14.055], [2.813, 1.052, 8.951], [10.11, 6.359, 10.687], [1.603, 1.86, 9.683], [1.998, 2.092, 11.213], [7.819, 4.565, 11.856], [5.351, 8.556, 10.457], [8.029, 9.513, 7.43], [9.958, 9.153, 17.581], [10.479, 0.756, 23.077], [5.231, 8.59, 21.976], [1.732, 7.151, 23.5], [6.98, 0.755, 23.077], [5.429, 2.121, 17.357], [10.479, 6.006, 23.076], [3.589, 8.458, 17.943], [3.481, 7.473, 21.683], [8.729, 8.593, 21.979], [3.48, 6.003, 23.073], [7.184, 9.072, 17.724], [1.727, 4.71, 23.442], [1.73, 3.339, 21.974], [8.543, 2.302, 18.044], [8.725, 4.712, 23.449], [3.348, 9.905, 19.254], [1.666, 8.71, 19.862], [8.731, 1.905, 23.503], [1.693, 0.579, 18.967], [6.98, 2.225, 21.687], [7.1, 9.572, 14.936], [8.731, 7.154, 23.503], [5.229, 7.151, 23.502], [8.728, 3.342, 21.977], [3.864, 3.412, 17.523], [8.444, -0.358, 16.254], [7.132, -0.288, 19.465], [10.145, 6.509, 19.086], [3.48, 2.223, 21.682], [5.228, 1.902, 23.501], [5.38, 7.632, 18.035], [8.725, -0.537, 23.451], [10.468, -0.496, 21.492], [4.309, 5.056, 14.693], [6.27, 7.739, 13.076], [1.732, 1.901, 23.501], [3.475, -0.501, 21.491], [3.392, 4.453, 19.137], [1.83, 5.282, 18.156], [5.2, 3.535, 19.866], [8.799, 7.556, 18.199], [4.295, 0.663, 17.96], [8.651, 3.698, 19.771], [6.674, 1.558, 18.954], [1.73, 8.589, 21.975], [10.479, 7.477, 21.688], [6.975, -0.498, 21.491], [1.727, -0.54, 23.444], [5.23, 3.34, 21.974], [3.476, 4.748, 21.49], [9.754, 3.957, 17.459], [4.803, 5.917, 18.904], [6.98, 6.003, 23.076], [6.974, 4.752, 21.49], [6.724, 4.737, 19.39], [9.857, 1.357, 16.669], [7.378, 1.288, 16.636], [5.23, -0.54, 23.447], [7.072, 3.835, 17.578], [6.981, 7.476, 21.688], [9.022, 0.795, 19.28], [10.468, 4.752, 21.49], [8.511, 4.86, 16.027], [10.628, -0.496, 19.361], [10.48, 2.227, 21.688], [3.48, 0.754, 23.074], [10.653, 4.65, 19.207], [5.23, 4.709, 23.446], [5.344, 7.132, 16.104], [7.153, 6.597, 18.824], [1.703, 3.473, 19.89], [6.939, 4.365, 14.936], [8.718, 6.731, 16.38], [3.223, 9.761, 10.901], [1.631, 7.442, 17.69], [2.248, 4.715, 15.892], [8.705, 8.828, 19.904], [1.04, 8.657, 14.319], [5.209, 2.233, 15.274], [4.141, 7.069, 14.634], [9.831, 4.574, 14.601], [3.499, 0.776, 14.256], [4.483, 9.081, 14.304], [5.406, 3.675, 14.098], [5.362, 9.04, 19.766], [1.503, 9.859, 12.345], [2.195, 1.845, 17.324]]}, "run_times": ["melt and quench of 2 cells with the learned potential PET-MAD, 64 runs (160 atoms): 1,994 to 6,026 s each on 4 vCPUs (AMD EPYC, Intel Xeon).", "r²SCAN relaxation, 127 runs (160 atoms): 106 to 1,113 s each on 16 vCPUs (AMD EPYC, Intel Xeon).", "HSE06 single point, 4 runs (160 atoms): 590 to 739 s each on 16 vCPUs (AMD EPYC, Intel Xeon)."]}